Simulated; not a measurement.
{"series": "Loss of OiPr from Ga(OiPr)ₙCl₃₋ₙ as a radical, in the gas", "what_changes": "the number of OiPr ligands, n", "about": "These values are gathered from the members' own records, and the series may have further members that aren't given here. A pair of members is compared in the methods that have both. The methods disagree on it if two put it in opposite orders, each by more than any stated margin, and it's otherwise too close to tell if one is within that margin. Signs are counted likewise. A percentage is null where the mean size is within the margin. Agreement between methods doesn't show that they're right.", "quantities": [{"quantity": "the reaction's enthalpy at 298 K, in kJ/mol", "methods_and_checks": ["Single points, in Gaussian bases, on PBE0-D3(BJ) structures, with shared vibrational and spin–orbit terms. CCSD(T) is in a triple-zeta basis, with MP2's correction to quadruple zeta. A member may never have been made. The check that follows covers only the members that are marked as within it. On 36 measured main-group bond enthalpies (nearly all to H, halogens or alkyls, and none of them to Ga or In), ωB97M-V is off by a mean of 10 kJ/mol (3.1%), and passes the marks that were set beforehand."], "members": [{"member": "GaCl2(OiPr)", "ωB97M-V": 359.9, "PBE0-D3(BJ)": 344.5, "r²SCAN-D4": 342.3, "ωB97M(2)": 374.6, "CCSD(T)": 380.6}, {"member": "GaCl(OiPr)2", "ωB97M-V": 366.0, "PBE0-D3(BJ)": 348.3, "r²SCAN-D4": 343.9, "ωB97M(2)": 378.9, "CCSD(T)": 386.1}], "agreement": {"margin": 4.0, "all methods": {"on_each_member's_sign": {"agree": 2, "disagree": 0}, "on_each_pair's_order": {"agree": 0, "disagree": 0, "too_close_to_tell": 1}}, "PBE0-D3(BJ) against ωB97M-V": {"on_each_member's_sign": {"agree": 2, "disagree": 0}, "on_each_pair's_order": {"agree": 0, "disagree": 0, "too_close_to_tell": 1}, "mean_difference": -16.5, "mean_absolute_difference_as_percent_of_the_mean_size": 4.6, "mean_absolute_difference_in_changes_between_members_as_percent_of_their_mean_size": 37.7}, "r²SCAN-D4 against ωB97M-V": {"on_each_member's_sign": {"agree": 2, "disagree": 0}, "on_each_pair's_order": {"agree": 0, "disagree": 0, "too_close_to_tell": 1}, "mean_difference": -19.8, "mean_absolute_difference_as_percent_of_the_mean_size": 5.5, "mean_absolute_difference_in_changes_between_members_as_percent_of_their_mean_size": 73.8}, "ωB97M(2) against ωB97M-V": {"on_each_member's_sign": {"agree": 2, "disagree": 0}, "on_each_pair's_order": {"agree": 1, "disagree": 0}, "mean_difference": 13.8, "mean_absolute_difference_as_percent_of_the_mean_size": 3.8, "mean_absolute_difference_in_changes_between_members_as_percent_of_their_mean_size": 29.5}, "CCSD(T) against ωB97M-V": {"on_each_member's_sign": {"agree": 2, "disagree": 0}, "on_each_pair's_order": {"agree": 1, "disagree": 0}, "mean_difference": 20.4, "mean_absolute_difference_as_percent_of_the_mean_size": 5.6, "mean_absolute_difference_in_changes_between_members_as_percent_of_their_mean_size": 9.8}}}, {"quantity": "the length of the bond that breaks, in Å", "methods_and_checks": ["Relaxed in PBE0-D3(BJ), in the DFT code. On 33 measured gas-phase bond lengths, PBE0-D3(BJ) is off by a mean of 0.009 Å (0.5%), and passes the marks that were set beforehand."], "members": [{"member": "GaCl2(OiPr)", "PBE0-D3(BJ)": 1.75}, {"member": "GaCl(OiPr)2", "PBE0-D3(BJ)": 1.763}]}]}